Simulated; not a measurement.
{"material": "MgNi2In", "space_group": "Fm-3m (225)", "method": "Plane-wave PAW DFT in our DFT code, on a perfect, fully ordered crystal, which may really be disordered, or stable only at another pressure or temperature. The main method, r²SCAN, relaxed it at 0 K within its space group, and searched its primitive cell for a lower electronic or magnetic state. Its Fermi surface is in r²SCAN, PBEsol, LAK (the meta-GGA of Lebeda, Aschebrock and Kümmel), HSE06 and r²SCAN with spin–orbit coupling, all from that structure and any moments, with no further search. Spin–orbit coupling is left out unless it's named. The interpolated bands were cut into sheets at a row of energies, for a thermal mean at 295 K, and Chambers's formula was summed over the electrons' semiclassical orbits on them, without magnetic breakdown. Except in any section on phonons, the scattering isn't calculated. Every state is assumed to have either the same mean free path λ or the same relaxation time, whose size then cancels from the weak-field Hall coefficient. In r²SCAN, PBEsol, LAK, HSE06 and r²SCAN with spin–orbit coupling the sheets are the program's coarser ones, since the run with the usual ones failed. The Hall tensors for assumed scattering in r²SCAN, PBEsol, LAK, HSE06 and r²SCAN with spin–orbit coupling, at 295 K, and any bands' parts of them, come instead from further runs, in which our own code summed the weak-field limit of Chambers's formula over the sheets' triangles, with no orbits. Those sheets were cut at the usual accuracy, though in r²SCAN, PBEsol, LAK, HSE06 and r²SCAN with spin–orbit coupling without the program's optional refinement.", "definitions": "The Hall tensor R is that of E = (R B) × J, and is negative for electrons. Its mean is a third of its trace. The Hall density is 1/|eR|, from that mean, and counts the carriers only for a single round pocket. ρλ is the resistivity times an equal path, and its mean is that of the mean conductivity. The Hall mobility is the size of the mean R over the mean resistivity, so in an anisotropic metal it mixes directions. It's left out where the anisotropy is extreme, or puts it above the mobility for every choice of axes. The ballistic conductance is per area of the named plane. x lies along a, y in the plane of a and b, and z at right angles to both.", "tests": "Our tests, as shares of a Hall tensor's largest component (or of 0.5e-10 m³/C, if that is more), for assumed scattering: in the main method, finer meshes and sheets moved about 4,000 metals' tensors at 0 K by a median 0.3%, about one in 100 by over 10%, and the worst by 56%. Our own sum over the triangles stands in for the orbits where the usual sheets failed, where ρλ differs over tenfold between directions, or where the tensors at 0 and 295 K lie very far apart. In PBEsol, VASP with BoltzTraP2 repeated 131 cells of up to 8 atoms within a median 2.5% for equal paths and 5% for equal times, though a tenth were over about 20% off, and the worst 73%. The finer settings moved the mean transverse magnetoresistance at 100 T nm by a median 0.3% of itself and up to 20%, where it's over 0.001%. HSE06's k-mesh is twice as coarse as the others', and neither it nor the phonons' meshes were tested.", "lab_check": "Our Hall coefficients missed their lab check, which was fixed beforehand for equal paths. In 15 nonmagnetic compounds at room temperature, two of them silicides and none an aluminide, the main method's differed from the measured ones by a median 59%, with one sign wrong, and 5 of 14 elements' signs were wrong too. For equal times the compounds' differed by 57%, with no sign wrong. With the phonons' own scattering they differed by 39%, with no sign wrong, in the 14 that gave a value. Most of the measurements are of films or were read off figures, and three doubtful ones were left out. Other studies of three of our worst misses, which we looked for only afterwards, differ from those used by up to tenfold and lie nearer to ours, so these figures may overstate our errors up to twofold.", "series": ["Crystals in Fm-3m with 1 In, 2 Ni and 1 X in the primitive cell: Hall coefficients", "Crystals in Fm-3m with 1 In, 1 Mg and 2 X in the primitive cell: Hall coefficients"], "doubts": ["Some of these results are doubtful; see the notes after them."], "with_the_phonons'_scattering": {"method": "The linearised Boltzmann equation was solved at 295 K, at each functional's own 0 K lattice and without spin–orbit coupling, with harmonic phonons and their couplings from density-functional perturbation theory. It leaves out thermal expansion, anharmonicity, defects and all other scattering. The mean free path is ρλ over the resistivity, averaged over three axes.", "doubts": ["Some of these results are doubtful; see the notes after them."], "by_method": {"r²SCAN": {"Hall_coefficient_1e-10_m3_C": 0.106, "resistivity_uohm_cm": 6.35, "mean_free_path_nm": 11.9, "Hall_mobility_cm2_V_s": 1.7, "cell_lengths_A": [6.119, 6.119, 6.119]}, "PBEsol": {"Hall_coefficient_1e-10_m3_C": -0.233, "resistivity_uohm_cm": 6.09, "mean_free_path_nm": 12.3, "Hall_mobility_cm2_V_s": 3.8, "cell_lengths_A": [6.097, 6.097, 6.097]}, "RPBE": {"Hall_coefficient_1e-10_m3_C": -0.425, "resistivity_uohm_cm": 7.09, "mean_free_path_nm": 11.1, "Hall_mobility_cm2_V_s": 6.0, "cell_lengths_A": [6.261, 6.261, 6.261]}}, "the_resistivity's_lab_check": "This method missed its lab check. At room temperature the main method differed from the measured phonon-limited resistivities of 10 compounds by a factor of 1.6 on average (7 too low). Studies of one compound can differ by 70%. It differed from 16 less certain values, most of which include defects' resistance, by a factor of 1.9 on average (15 too low).", "notes_on_the_results": {"doubts": ["In r²SCAN the program puts the Hall tensor's numerical error at over 5%.", "With the phonons' scattering, the methods disagree on the mean Hall coefficient's sign."]}}, "Hall_coefficient_at_295_K_for_assumed_scattering_1e-10_m3_C": {"r²SCAN": {"equal_mean_free_paths": 0.095, "equal_relaxation_times": 0.114}, "PBEsol": {"equal_mean_free_paths": 0.077, "equal_relaxation_times": -0.143}, "LAK": {"equal_mean_free_paths": 0.122, "equal_relaxation_times": 0.432}, "HSE06": {"equal_mean_free_paths": 0.08, "equal_relaxation_times": 0.214}, "r²SCAN with spin–orbit coupling": {"equal_mean_free_paths": 0.085, "equal_relaxation_times": 0.088}}, "its_mean_for_equal_paths": {"sign": "All 5 methods with a value have it positive, though they share that assumption.", "range_across_methods_1e-10_m3_C": 0.045, "as_percent_of_their_mean_size": 49.0, "equal_times_give_the_opposite_sign_in": ["PBEsol"]}, "by_band_in_r²SCAN_for_equal_paths": {"about": "The bands near the Fermi level, upwards in energy, but for those with next to no part. Two that a screw axis sticks together on a face of the zone count as one.", "bands": [{"percent_of_the_conductivity": 19.6, "part_of_the_mean_Hall_coefficient_1e-10_m3_C": 0.412}, {"percent_of_the_conductivity": 49.0, "part_of_the_mean_Hall_coefficient_1e-10_m3_C": 0.151}, {"percent_of_the_conductivity": 31.4, "part_of_the_mean_Hall_coefficient_1e-10_m3_C": -0.468}]}, "magnetoresistance": {"about": "The rise of the resistivity in a field, in % and to no finer than 0.001, for equal paths. It depends only on the field times the path. A mean is over fields and currents along x, y and z. These values have no lab check.", "transverse_mean": {"r²SCAN": {"100 T nm": 1.3, "1000 T nm": 25.0}, "PBEsol": {"100 T nm": 1.3, "1000 T nm": 25.0}, "LAK": {"100 T nm": 1.2, "1000 T nm": 24.0}, "HSE06": {"100 T nm": 1.2, "1000 T nm": 24.0}, "r²SCAN with spin–orbit coupling": {"100 T nm": 1.0, "1000 T nm": 24.0}}, "longitudinal_mean": {"r²SCAN": {"100 T nm": 0.14, "1000 T nm": 4.2}, "PBEsol": {"100 T nm": 0.14, "1000 T nm": 4.4}, "LAK": {"100 T nm": 0.16, "1000 T nm": 4.2}, "HSE06": {"100 T nm": 0.15, "1000 T nm": 4.4}, "r²SCAN with spin–orbit coupling": {"100 T nm": 0.15, "1000 T nm": 4.3}}}, "Fermi_surface": {"r²SCAN": {"rho_lambda_1e-16_ohm_m2": 7.57, "mean_speed_1e5_m_s": 6.74, "ballistic_conductance_1e15_S_m2": {"(001)": 0.963, "(110)": 0.987, "(111)": 1.03}}, "PBEsol": {"rho_lambda_1e-16_ohm_m2": 7.54, "mean_speed_1e5_m_s": 6.61, "ballistic_conductance_1e15_S_m2": {"(001)": 0.973, "(110)": 0.99, "(111)": 1.03}}, "LAK": {"rho_lambda_1e-16_ohm_m2": 7.65, "mean_speed_1e5_m_s": 6.43, "ballistic_conductance_1e15_S_m2": {"(001)": 0.942, "(110)": 0.977, "(111)": 1.02}}, "HSE06": {"rho_lambda_1e-16_ohm_m2": 7.6, "mean_speed_1e5_m_s": 9.24, "ballistic_conductance_1e15_S_m2": {"(001)": 0.961, "(110)": 0.978, "(111)": 1.02}}, "r²SCAN with spin–orbit coupling": {"rho_lambda_1e-16_ohm_m2": 7.65, "mean_speed_1e5_m_s": 6.62, "ballistic_conductance_1e15_S_m2": {"(001)": 0.953, "(110)": 0.976, "(111)": 1.02}}}, "at_0_K": {"Hall_coefficient_1e-10_m3_C": {"r²SCAN": {"equal_mean_free_paths": 0.097, "equal_relaxation_times": 0.327}}, "largest_change_of_a_component_with_finer_meshes_and_sheets_in_r²SCAN": {"equal_mean_free_paths": {"1e-10_m3_C": 0.0, "percent_of_the_largest_component": 0.0}, "equal_relaxation_times": {"1e-10_m3_C": 0.0, "percent_of_the_largest_component": 0.0}}}, "copper_calculated_likewise": {"Hall_coefficient_at_295_K_1e-10_m3_C": {"with_the_phonons'_scattering": {"r²SCAN": -0.399, "PBEsol": -0.389, "RPBE": -0.477}, "equal_mean_free_paths": {"r²SCAN": -0.357, "PBEsol": -0.358, "LAK": -0.35, "HSE06": -0.375}, "equal_relaxation_times": {"r²SCAN": -0.452, "PBEsol": -0.453, "LAK": -0.444, "HSE06": -0.472}}, "transverse_magnetoresistance_at_100_T_nm_percent": {"r²SCAN": 0.027, "PBEsol": 0.027, "LAK": 0.027, "HSE06": 0.028}}, "structure_in_r²SCAN": {"conventional_cell": {"lengths_A": [6.1188, 6.1188, 6.1188], "angles_deg": [90.0, 90.0, 90.0]}, "primitive_vectors_A": [[0.0, 3.0594, 3.0594], [3.0594, 0.0, 3.0594], [3.0594, 3.0594, 0.0]], "fractional_sites": [["Mg", 0.0, 0.0, 0.0], ["Ni", 0.25, 0.25, 0.25], ["Ni", 0.75, 0.75, 0.75], ["In", 0.5, 0.5, 0.5]]}, "notes_on_the_results": {"doubts": ["In HSE06 the program warned of a possible lower state, with a gap or unpaired spins, though true metals can get that warning too. None was searched for.", "The mean Hall coefficient's sign depends on the scattering: r²SCAN's for equal paths is the opposite of that for the phonons' own scattering in PBEsol and RPBE, and so may be wrong.", "In r²SCAN its bands' parts of the mean Hall coefficient for equal paths nearly cancel, so unequal scattering could change even its sign."]}, "run_times": ["r²SCAN relaxation of the crystal, with a search for lower electronic states, in our DFT code (4 atoms): 42 s on 32 vCPUs (Intel Xeon).", "r²SCAN Fermi sheets at 295 K, with their orbits in a magnetic field, in our DFT code, in which at least one calculation stopped for want of memory: 23 s on 16 vCPUs (Intel Xeon).", "r²SCAN Fermi sheets at 295 K, with their orbits in a magnetic field, in our DFT code (4 atoms): 36 s on 16 vCPUs (AMD EPYC).", "r²SCAN Fermi sheets at 0 K, with their orbits in a magnetic field, in our DFT code, 2 runs (4 atoms): 28 to 37 s each on 16 vCPUs (Intel Xeon).", "PBEsol Fermi sheets at 295 K, with their orbits in a magnetic field, in our DFT code, in which at least one calculation stopped for want of memory: 16 s on 16 vCPUs (AMD EPYC).", "PBEsol Fermi sheets at 295 K, with their orbits in a magnetic field, in our DFT code (4 atoms): 34 s on 16 vCPUs (AMD EPYC).", "LAK Fermi sheets at 295 K, with their orbits in a magnetic field, in our DFT code, in which at least one calculation stopped for want of memory: 100 s on 16 vCPUs (Intel Xeon).", "LAK Fermi sheets at 295 K, with their orbits in a magnetic field, in our DFT code (4 atoms): 27 s on 16 vCPUs (Intel Xeon).", "HSE06 Fermi sheets at 295 K, with their orbits in a magnetic field, in our DFT code, in which at least one calculation stopped for want of memory: 68 s on 16 vCPUs (Intel Xeon).", "HSE06 Fermi sheets at 295 K, with their orbits in a magnetic field, in our DFT code (4 atoms): 99 s on 16 vCPUs (Intel Xeon).", "r²SCAN with spin–orbit coupling Fermi sheets at 295 K, with their orbits in a magnetic field, in our DFT code, in which at least one calculation stopped for want of memory: 100 s on 16 vCPUs (Intel Xeon).", "r²SCAN with spin–orbit coupling Fermi sheets at 295 K, with their orbits in a magnetic field, in our DFT code (4 atoms): 26 s on 16 vCPUs (AMD EPYC).", "r²SCAN phonons and their Hall coefficient, in our DFT code (4 atoms): 590 s on 32 vCPUs (Intel Xeon).", "PBEsol relaxation of the crystal, with a search for lower electronic states, in our DFT code (4 atoms): 29 s on 32 vCPUs (Intel Xeon).", "PBEsol phonons and their Hall coefficient, in our DFT code (4 atoms): 653 s on 32 vCPUs (AMD EPYC 9755).", "RPBE relaxation of the crystal, with a search for lower electronic states, in our DFT code (4 atoms): 17 s on 32 vCPUs (AMD EPYC).", "RPBE phonons and their Hall coefficient, in our DFT code (4 atoms): 431 s on 32 vCPUs (AMD EPYC).", "r²SCAN Fermi sheets at 295 K, for the sum over their triangles, in our DFT code (4 atoms): 24 s on 16 vCPUs (Intel Xeon).", "PBEsol Fermi sheets at 295 K, for the sum over their triangles, in our DFT code (4 atoms): 17 s on 16 vCPUs (Intel Xeon).", "LAK Fermi sheets at 295 K, for the sum over their triangles, in our DFT code (4 atoms): 39 s on 16 vCPUs (Intel Xeon).", "HSE06 Fermi sheets at 295 K, for the sum over their triangles, in our DFT code (4 atoms): 31 s on 16 vCPUs (AMD EPYC).", "r²SCAN with spin–orbit coupling Fermi sheets at 295 K, for the sum over their triangles, in our DFT code (4 atoms): 53 s on 16 vCPUs (Intel Xeon)."]}